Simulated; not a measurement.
{"formula": "Sc4MgZn3", "space_group": "R-3m", "property": "plasma frequency and Fermi velocity", "method": {"name": "r²SCAN", "program": "The DFT code and BoltzTraP2 26.3.1", "known_error": "In our tests on 28 metals, its plasma frequencies missed the measured ones by 13% in the median and were mostly too high, most of all in the magnets Fe and FeSn, at 1.7 and 2.6 times the measured."}, "notes": ["BoltzTraP2 interpolated the bands from 396 irreducible k-points. The sums over the Fermi surface are at 300 K, without spin–orbit coupling. The plasma frequency is Drude's, unscreened. All electrons are taken to have one mean free path λ, which isn't calculated. Correlations that make electrons heavier are left out."], "structure": {"cell": {"a": 4.792, "c": 23.492}, "sites": [["Sc", "6c", 0, 0, 0.1305], ["Sc", "6c", 0, 0, 0.3814], ["Mg", "3a", 0, 0, 0], ["Zn", "3b", 0, 0, 0.5], ["Zn", "6c", 0, 0, 0.2569]], "relaxed_in": "r²SCAN", "starting_structure": "a calculated one from the Alexandria database"}, "values": {"plasma_frequency_eV": 3.28, "rms_fermi_velocity_1e5_m_per_s": 3.37, "resistivity_times_mean_free_path_1e-16_ohm_m2": 16.9, "lowest_plasma_frequency_eV": 3.22, "highest_plasma_frequency_eV": 3.39, "resistivity_times_mean_free_path_along_best_axis_1e-16_ohm_m2": 16.1, "resistivity_times_mean_free_path_along_worst_axis_1e-16_ohm_m2": 17.3}, "ground_state": {"method": "r²SCAN", "program": "dft", "energy_above_hull_meV_per_atom": 12, "magnetic_order": "none"}, "notes_on_the_results": {"notes": ["The plasma frequency is 3.22 eV in the ab plane and 3.39 along c, with a root mean square of 3.28. On their own k-mesh, these sums have 0.71 states per eV and atom at the Fermi level.", "The resistivity times λ is 17.3 × 10⁻¹⁶ Ω m² in the ab plane and 16.1 along c, with a harmonic mean of 16.9.", "The remaining notes are on the crystal's structure and ground state.", "Another structure of this formula, one built by analogy with a form of Sc₄CoZn₃, in space group P4/mmm, lies 7 meV per atom below the crystal."]}, "run_times": {"this_property": ["r²SCAN single point with band energies, 2 runs (8 atoms, 256 k-points): 17 s (bands at 58 k-points) and 25 s (bands at 144 k-points) on 4 vCPUs (Intel Xeon).", "r²SCAN single point with band energies, 3 runs (8 atoms, 256 k-points): from 11 s (bands at 320 k-points) to 19 s (bands at 396 k-points) on 16 vCPUs (Intel Xeon), summing to 44 s.", "BoltzTraP2, band interpolation and Boltzmann transport, 3 runs (8 atoms, 6 bands): from 4 s (58 irreducible k-points) to 4 s (396 irreducible k-points) on 4 vCPUs (Intel Xeon), summing to 12 s.", "Together these used 15 vCPU-minutes."]}}